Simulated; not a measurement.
{"formula": "NH4HS2O7", "space_group": "P2_1/c", "property": "band gap", "method": {"name": "HSE06, without phonons or spin–orbit coupling, but for the values that name the coupling", "program": "dft", "known_error": "In our tests on crystals of molecules or rare-gas atoms, HSE06's gap was 2 to 4.6 eV narrower than our G₀W₀'s and 3.8 narrower than one measured band gap, though 0.3 above one edge of absorption."}, "notes": ["Coordinates of k are in the reciprocal axes of the conventional cell."], "structure": {"cell": {"a": 7.222, "b": 10.592, "c": 8.425, "beta": 106.75}, "sites": [["N", "4e", 0.1677, 0.2064, 0.0354], ["H", "4e", 0.086, 0.2569, 0.6056], ["H", "4e", 0.0855, 0.1477, 0.9463], ["H", "4e", 0.2145, 0.2207, 0.4769], ["H", "4e", 0.2832, 0.1592, 0.1103], ["H", "4e", 0.3909, 0.5472, 0.2135], ["S", "4e", 0.1826, 0.5581, 0.8895], ["S", "4e", 0.4137, 0.6041, 0.6702], ["O", "4e", 0.0176, 0.6268, 0.7896], ["O", "4e", 0.1939, 0.0726, 0.3471], ["O", "4e", 0.2263, 0.5866, 0.0647], ["O", "4e", 0.2356, 0.6018, 0.5413], ["O", "4e", 0.3753, 0.6263, 0.8465], ["O", "4e", 0.4397, 0.194, 0.8301], ["O", "4e", 0.4946, 0.032, 0.1839]], "relaxed_in": "r²SCAN+rVV10", "starting_structure": "a calculated one from the Materials Project"}, "values": {"band_gap_eV": 7.6, "gap_type": "direct", "valence_top_at": "Γ", "conduction_bottom_at": "Γ", "least_direct_gap_eV": 7.6, "band_gap_with_spin_orbit_eV": 7.6}, "ground_state": {"method": "r²SCAN+rVV10", "program": "dft", "energy_above_hull_meV_per_atom": 4, "band_gap_eV": 6.26, "magnetic_order": "none"}, "notes_on_the_results": {"notes": ["The valence bands are as high at a point near k = (0.2, 0, 0.13), to within 0.01 eV.", "Spin–orbit coupling doesn't change the gap in r²SCAN on this structure, and so is taken not to change HSE06's."]}, "run_times": {"this_property": ["HSE06 single point with band energies (60 atoms, 12 k-points, bands at 7 k-points): 26 s on 16 vCPUs (AMD EPYC).", "r²SCAN single point, 2 runs (60 atoms): 5 s (20 k-points) and 21 s (60 k-points) on 16 vCPUs.", "r²SCAN single point with band energies, 2 runs (60 atoms, 20 k-points): 8 s (bands at 15 k-points) and 17 s (bands at 68 k-points) on 16 vCPUs (AMD EPYC).", "r²SCAN+SOC single point with band energies (60 atoms, 20 k-points, with a search for the band edges over many further k-points): 26 s on 16 vCPUs (AMD EPYC).", "Together these used 27 vCPU-minutes.", "Of these, the runs added for a study of the band edges with spin–orbit coupling (methods run: r²SCAN, r²SCAN+SOC) used 21 vCPU-minutes.", "A calculation may also rest on runs that weren't added for it."]}}